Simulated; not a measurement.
{"formula": "La10Ga3Sb3", "space_group": "P-62m", "property": "electric field gradients and quadrupole couplings", "method": {"name": "r²SCAN", "program": "dft", "known_error": "In our tests on 74 crystals, none a known magnet or with a U, 83 quadrupole couplings lay typically 10% from the measured ones, but small ones can be far off, and in four salts with nearly degenerate d orbitals Fe's Mössbauer splittings were mostly 1.6 to 3 times too large."}, "notes": ["The gradients are for atoms at rest. Vzz is the tensor's principal value of largest size. A coupling is the size of eQVzz/h, for the isotope's tabulated quadrupole moment Q (Stone, IAEA, INDC(NDS)-0833, 2021). A site's number counts its element's sites in the structure's order.", "Spin–orbit coupling is left out, which can move the gradients at and beside Sb. In our tests it moved some heavy elements' by next to nothing, and Bi's in Bi₂Se₃ by over half.", "At La1, La2, La3 and Ga, a coarser mesh of k-points may change the gradient by up to a quarter, or by 0.04 × 10²¹ V/m² where it is small.", "The gradients are those of the magnetic state, whose order, uneven filling of the orbitals or slight distortion can give a site a gradient or an asymmetry that the structure's symmetry forbids. Where it makes a site's atoms differ, the largest is given. An NQR line leaves out the hyperfine field of that order, which would split it.", "The remaining notes are on the crystal's structure and ground state.", "r²SCAN can give a metal moments that are too large, or that the real one lacks, and can choose the wrong order."], "caution": "Some of these results are doubtful; see the notes after them.", "structure": {"cell": {"a": 9.432, "c": 6.817}, "sites": [["La", "3f", 0.2664, 0, 0], ["La", "3g", 0.74, 0, 0.5], ["La", "4h", "1/3", "2/3", 0.2491], ["Ga", "3f", 0.6205, 0, 0], ["Sb", "3g", 0.3846, 0, 0.5]], "relaxed_in": "r²SCAN", "starting_structure": "a calculated one from the Alexandria database"}, "values": {"sites": {"La1": {"Vzz_1e21_V_per_m2": -10.9, "asymmetry": 0.26, "isotope": "139La", "quadrupole_coupling_size_MHz": 54.1, "highest_NQR_line_MHz": 11.5}, "La2": {"Vzz_1e21_V_per_m2": -8.04, "asymmetry": 0.93, "isotope": "139La", "quadrupole_coupling_size_MHz": 40.1, "highest_NQR_line_MHz": 7.79}, "La3": {"Vzz_1e21_V_per_m2": 9.83, "asymmetry": 0.0, "isotope": "139La", "quadrupole_coupling_size_MHz": 48.9, "highest_NQR_line_MHz": 10.5}, "Ga": {"Vzz_1e21_V_per_m2": 2.93, "asymmetry": 0.74, "isotope": "69Ga", "quadrupole_coupling_size_MHz": 12.1, "highest_NQR_line_MHz": 6.59}, "Sb": {"Vzz_1e21_V_per_m2": 7.59, "asymmetry": 0.31, "Vzz_axis": "along c", "isotope": "121Sb", "quadrupole_coupling_size_MHz": 99.7, "highest_NQR_line_MHz": 29.4}}}, "ground_state": {"method": "r²SCAN", "program": "dft", "energy_above_hull_meV_per_atom": 59, "magnetic_order": "ferromagnetic", "kind_of_order_is_decided_in_this_method": false}, "notes_on_the_results": {"notes": ["By Löwdin's projections, Sb's p orbital along the axis of Vzz holds 1.24 electrons, and the two across it 1.26 each on average. These counts move charge from anions to cations, so they compare only between sites with like neighbours, and to about 0.03 electron. In our tests an imbalance of under 0.2 electron followed the gradient poorly.", "Where the asymmetry is near 1, Vzz's sign and axis say little.", "The remaining notes are on the crystal's structure and ground state.", "The magnetic order is undecided, since the lowest states are too close to rank with confidence."]}, "run_times": {"this_property": ["r²SCAN single point with electric field gradients, 2 runs (16 atoms, spin-polarised): 2.3 min (216 k-points) and 4.2 min (490 k-points) on 16 vCPUs (Intel Xeon).", "r²SCAN single point (16 atoms, 216 k-points, spin-polarised): 3.0 min on 16 vCPUs (Intel Xeon).", "Together these used 2.5 vCPU-hours."]}}